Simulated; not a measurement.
{"formula": "BaRh2Sn2", "space_group": "P4/nmm", "property": "band gap", "method": {"name": "HSE06, without phonons or spin–orbit coupling", "program": "dft", "known_error": "In our tests HSE06 closed several narrow gaps, of up to 0.3 eV, and an optical one of 0.75 eV. A zero can also be false where the real crystal has a lower symmetry."}, "structure": {"origin_choice": 2, "cell": {"a": 4.625, "c": 10.904}, "sites": [["Ba", "2c", 0.25, 0.25, 0.2459], ["Rh", "2a", 0.75, 0.25, 0], ["Rh", "2c", 0.25, 0.25, 0.6271], ["Sn", "2b", 0.75, 0.25, 0.5], ["Sn", "2c", 0.25, 0.25, 0.8789]], "relaxed_in": "r²SCAN", "starting_structure": "a calculated one from the Open Quantum Materials Database"}, "values": {"band_gap_eV": 0.0, "band_gap_with_spin_orbit_eV": null}, "ground_state": {"method": "r²SCAN", "program": "dft", "energy_above_hull_meV_per_atom": 22, "band_gap_eV": 0.0, "band_gap_with_spin_orbit_eV": 0.0, "magnetic_order": "none"}, "notes_on_the_results": {"notes": ["HSE06 with spin–orbit coupling wasn't run, since so plain a metal would have no gap with it either.", "The remaining notes are on the crystal's structure and ground state.", "The crystal lies 22 meV per atom above another structure of this formula, one built by analogy with a form of BaRh₂Ge₂, in space group I4/mmm."]}, "run_times": {"this_property": ["HSE06 single point with band energies (10 atoms, 64 k-points, bands at 6 k-points): 17 s on 16 vCPUs (AMD EPYC)."]}}